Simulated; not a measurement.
{"formula": "Y2BiO2", "space_group": "I4/mmm", "property": "dilute substitutional solute", "of": {"solute": "Cu"}, "method": {"name": "r²SCAN supercell, relaxed in a fixed cell and corrected for its strain", "program": "dft", "known_error": "In pure non-magnetic metals, plain r²SCAN missed 22 measured heats of solution by 0.13 eV on average and up to 0.5, 32 changes of volume by 0.6 Å³ and up to 3.8, with transition metals' the worst, and 18 bindings with a vacancy by 0.07 eV and up to 0.2, and all three heats at saturation were 0.3 to 0.7 eV too high; no compound was checked."}, "notes": ["One atom of Cu took the place of one of Bi or O or Y in a supercell of 60 atoms that repeats every 10.9 Å, and the atoms were relaxed in the fixed cell. Each of three unlike sites was calculated.", "No site between the atoms was calculated. Each relaxation kept its starting symmetry, so a lower form with less would have been missed. Zero-point motion and the entropy of vibrations are left out.", "The values leave out spin–orbit coupling."], "values": {"replaces": "Bi", "heat_of_solution_from_its_element_eV": 1.26, "chemical_potential_of_the_replaced_atom_for_that_heat_from_its_element_eV": -0.93, "heat_of_solution_at_saturation_eV": 1.26, "change_of_volume_Å3_per_solute_atom": -5.6}, "structure": {"cell": {"a": 3.869, "c": 13.491}, "sites": [["Y", "4e", 0, 0, 0.3314], ["Bi", "2a", 0, 0, 0], ["O", "4d", 0, 0.5, 0.25]], "relaxed_in": "r²SCAN", "starting_structure": "a calculated one from the Materials Project"}, "ground_state": {"method": "r²SCAN", "program": "dft", "energy_above_hull_meV_per_atom": 0, "magnetic_order": "none"}, "notes_on_the_results": {"notes": ["Its heat of solution on Bi is 1.26 eV, counted from fcc Cu (space group Fm-3m). That is for the growth of the host that favours the solute most, with a chemical potential, counted from the element at 0 K, of −0.93 eV for Bi, in equilibrium with solid YBi from the Materials Project and solid Y₂O₃ from the Materials Project. It would be 3.63 eV on O and 3.97 eV on Y, in the growth that favours each. So those differences aren't site preferences. In a growth in which the host is poorest in Bi, the Cu prefers the site of Bi to that of O by 2.37 eV. In a growth in which the host is poorest in O, the Cu prefers the site of Bi to that of O by 2.37 eV. In a growth in which the host is poorest in Y, the Cu prefers the site of Bi to that of Y by 1.78 eV. None of the compounds of Cu that were calculated would form first in that growth, so the heat at saturation is the same. The higher that is, the less dissolves.", "Relaxing moves the nearest atoms: 8 Y by 0.01 Å inwards on average; 4 Bi by under 0.01 Å on average; 8 O by 0.10 Å inwards on average. By the cell's stress and the host's bulk modulus, each atom of Cu would shrink the crystal by 5.6 Å³, or 27% of a mean atom's volume. The Cu has next to no moment."]}, "run_times": {"this_property": ["Choice of a supercell: 2 s on 16 vCPUs (AMD EPYC).", "r²SCAN single point, 10 runs: from 24 s (5 atoms, 1,728 k-points) to 8.3 min (60 atoms, 144 k-points, spin-polarised) on 16 vCPUs (AMD EPYC), summing to 21 min.", "r²SCAN relaxation in a fixed cell, 7 runs (60 atoms, 16 k-points): from 47 s (5 steps) to 2.2 min (11 steps) on 16 vCPUs (AMD EPYC), summing to 9.2 min.", "Together these used 8.0 vCPU-hours.", "Its runs, timed or not, include those on the perfect crystal, but not any shared ones behind its elements' energies and its competing phases."]}}